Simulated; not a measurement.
{"material": "amorphous SiO₂/largely crystalline HfO₂ with an oxide layer of 75% Ge and 25% Sc", "family": "dipole layers between amorphous silica and largely crystalline hafnia", "design": {"dopant": "Ge", "codopant": "Sc", "share": 25}, "added_cations_1e14_per_cm2": {"Ge": 5.44, "Sc": 1.81}, "method": "Learned potentials made this structure. NEP89 quenched the two films, and PET-MAD relaxed them, and then, with every mass set to 25 u, melted the middle of the stack at 5000 K, held it at 3200 K for 4.5 ps, cooled it to 1400 K in 9 ps and then to 100 K, and relaxed it. r²SCAN at 500 eV (PAW, Γ point, dipole correction) then relaxed it for up to 12 steps, towards 0.12 eV/Å. Atoms tagged 0 stayed where the potentials put them, and those tagged 2 moved as one body. The undoped stacks' and crystalline oxides' values were calculated beforehand in the DFT code, with the same PAW files. A threshold shift is the vacuum step of a blank, which is the same stack with a layer of HfO₂, less this stack's.", "check_against_measurements": "This method missed its check: for six elements, differences between mean shifts were 0.32 V off, where 0.25 was allowed and predicting no change gives 0.44. That supports a large change's direction, and not its size. The other quantities are unchecked. No measured shift was compared for Ge. Measured with Sc alone, in other stacks: −0.05 V for a whole film of its oxide, with fixed charge taken out (Adachi et al., ECS Transactions 11(4), 157, 2007).", "limits": "There is no silicon channel, gate metal or fixed charge, and the layer was put at the interface by hand. The potentials have no explicit long-range electrostatics. PET-MAD's energies favour large dipoles more than r²SCAN's do, so it probably exaggerates differences between layers. The slab's free faces can set its gap. The melt's height is fixed by an assumed volume for each oxide, which the added thickness mostly repeats.", "note": "This is one small glass. Its step scatters from glass to glass by 0.6 to 1.2 V, depending on the layer, so only the mean of many is a prediction. A state's shares are as the DFT code divides it among the atoms, and another division would give other shares.", "zero_of_the_shifts": "The blank only adds HfO₂ to HfO₂, which should shift nothing, yet its vacuum step lies 0.26 ± 0.05 V from that of the stack with no layer, for an unknown cause. So the zero of these shifts is unsure by about that much, and those from the blank were mostly more negative than the measured ones. This layer's mean shift is negative from the blank and positive from the stack with no layer, so the calculation doesn't show which way it moves a threshold.", "threshold_shift_of_all_cells_V": {"mean": -0.176, "standard_error": 0.079, "cells": 125, "mean_from_the_stack_with_no_layer": 0.093}, "r2SCAN": {"vacuum_step_hafnia_less_silica_eV": -0.334, "slab_gap_eV": 3.418, "highest_filled_state_shares": {"Si": 0.0, "O": 0.96, "Hf": 0.04, "Ge": 0.0, "Sc": 0.0}, "lowest_empty_state_shares": {"Si": 0.06, "O": 0.57, "Hf": 0.1, "Ge": 0.15, "Sc": 0.11}, "threshold_shift_V": -1.519, "largest_force_left_eV_per_angstrom": 0.064, "dopants": {"Ge": {"effective_coordination_number": 4.03, "oxygen_bond_angstrom": 1.753, "share_of_its_oxygens_on_Si": 0.48, "share_of_its_oxygens_on_Hf": 0.48}, "Sc": {"effective_coordination_number": 3.71, "oxygen_bond_angstrom": 2.005, "share_of_its_oxygens_on_Si": 0.38, "share_of_its_oxygens_on_Hf": 0.62}}, "Si_O_Si_bridges": 39, "oxygens_on_one_Si": 18, "O_O_bonds": 0}, "structure_from_the_learned_potentials": {"cell_angstrom": [10.5, 10.5, 29.0], "elements": "Si Si Si O O O O O Si O O O O O O O O O Si O Si O O O Si O O O O O Si O Si O O Si Si O Si Si Si O O O Si O O O Si O O Si O Si Si O O O O O O O O Si O O O Si Si O Si Si Hf O O Hf Hf O Hf O O O O O O Hf O Hf O Hf Hf O O Hf Hf O O O O Hf O O Hf O O O O Hf Hf Hf O Hf O O O O O Hf O O O O O Hf O Hf Hf O Hf O O O Hf O Hf O O O O O Hf O O O O O Ge Sc O O O Ge O O O O Ge Ge Ge O O O Sc Ge O O O", "tags": "10100011001001011011010010101011010110001111011001101101000110010101100012212221222112122222121212221112112111221111212111212122111122222121112111111111111111111111111", "positions_angstrom": [[5.385, 6.58, 10.894], [5.356, 6.507, 5.913], [5.508, 1.623, 9.242], [4.18, 5.397, 5.752], [1.628, 4.806, 5.681], [1.114, 8.47, 7.847], [4.894, 2.79, 10.17], [1.888, 1.5, 10.291], [8.049, 5.33, 6.125], [6.78, 2.412, 8.578], [7.615, 2.5, 17.372], [6.089, 2.103, 6.061], [2.906, 4.525, 7.976], [3.335, 2.697, 12.351], [0.042, 10.028, 6.048], [0.876, 2.57, 12.489], [4.135, 6.74, 11.976], [6.75, 5.894, 5.32], [3.326, 5.512, 9.203], [5.66, 9.149, 12.605], [1.043, 8.726, 6.255], [5.469, 7.884, 9.893], [2.514, 9.02, 5.696], [9.442, 9.755, 8.381], [0.424, 1.775, 9.601], [4.476, 9.098, 7.599], [1.468, 7.224, 12.175], [7.927, 3.803, 6.633], [0.307, 9.357, 13.117], [8.487, 1.21, 6.83], [9.221, 3.958, 10.61], [2.536, 0.416, 12.803], [0.017, 8.71, 9.005], [6.605, 7.58, 15.716], [3.513, 2.834, 6.039], [8.692, 3.7, 16.973], [8.729, 1.413, 11.66], [0.571, 7.324, 5.595], [4.574, 1.642, 6.412], [4.758, 7.742, 8.433], [2.1, 1.693, 11.904], [9.888, 0.969, 10.601], [5.703, 0.321, 10.222], [5.458, 1.275, 12.649], [0.358, 5.767, 6.034], [0.01, 3.331, 9.843], [0.62, 9.046, 10.478], [5.62, 6.753, 7.496], [9.351, 6.058, 8.559], [2.349, 5.395, 10.513], [8.646, 5.021, 9.564], [4.083, 9.208, 6.018], [4.837, 5.395, 9.886], [0.312, 9.53, 14.72], [9.804, 0.37, 7.252], [9.689, 7.378, 9.35], [4.896, 7.964, 5.294], [0.142, 5.61, 7.654], [4.504, 1.344, 8.017], [7.712, 0.178, 11.792], [2.457, 5.087, 13.25], [0.369, 1.413, 7.957], [4.37, 0.25, 5.595], [2.606, 6.111, 11.973], [9.456, 5.36, 5.298], [9.047, 1.947, 13.158], [3.315, 7.041, 8.6], [0.298, 8.308, 11.905], [6.101, 10.466, 11.805], [8.207, 6.273, 7.445], [3.06, 4.377, 6.353], [7.349, 2.369, 7.042], [6.228, 0.993, 16.363], [9.938, 5.3, 23.65], [6.441, 8.107, 23.705], [8.015, 2.541, 19.517], [1.191, 9.258, 23.274], [9.94, 0.05, 23.651], [8.189, 4.007, 23.279], [5.443, 4.187, 12.786], [1.19, 7.788, 21.884], [1.188, 5.263, 21.692], [2.938, 5.3, 23.646], [10.033, 6.511, 20.013], [2.095, 6.768, 17.404], [2.94, 1.424, 22.175], [2.874, 0.593, 16.164], [8.192, 9.257, 23.279], [6.437, 2.857, 23.706], [6.439, 1.421, 22.181], [1.189, 4.008, 23.274], [8.187, 2.536, 21.892], [4.068, 6.576, 14.871], [2.94, 6.674, 22.176], [5.956, 8.053, 18.048], [4.698, 0.013, 21.693], [4.897, 9.081, 19.276], [2.941, 8.11, 23.701], [4.695, 5.264, 21.694], [4.69, 4.007, 23.276], [4.942, 6.27, 17.768], [3.042, 6.47, 19.985], [0.928, 0.881, 19.119], [8.19, 7.787, 21.89], [6.033, 4.79, 15.26], [9.309, 7.658, 11.94], [8.189, 5.26, 21.695], [3.655, 1.107, 14.345], [8.967, 9.101, 17.27], [3.29, 2.717, 17.18], [4.692, 7.788, 21.887], [9.937, 1.421, 22.178], [2.015, 9.469, 18.442], [5.134, 10.336, 15.021], [0.278, 0.663, 14.982], [6.92, 4.201, 19.599], [8.189, 0.011, 21.696], [4.261, 4.422, 14.48], [6.439, 5.298, 23.653], [9.843, 1.731, 20.06], [6.346, 6.647, 19.953], [2.495, 2.834, 14.839], [1.188, 0.013, 21.692], [8.231, 5.835, 19.38], [9.943, 8.109, 23.702], [4.694, 0.456, 19.62], [4.693, 9.258, 23.276], [1.187, 2.536, 21.884], [1.276, 7.381, 19.09], [10.384, 7.959, 17.912], [6.48, 1.363, 20.026], [6.864, 9.839, 17.401], [6.441, 6.671, 22.18], [4.69, 2.538, 21.886], [9.939, 6.672, 22.177], [6.44, 0.048, 23.654], [2.941, 0.05, 23.644], [9.505, 8.884, 15.384], [2.938, 2.86, 23.7], [8.202, 5.243, 16.696], [4.685, 5.276, 19.614], [2.877, 1.131, 20.032], [9.94, 2.859, 23.703], [9.94, 0.132, 17.967], [3.969, 3.697, 18.765], [7.893, 7.516, 18.223], [8.41, 6.243, 12.335], [1.056, 3.762, 13.927], [4.878, 2.462, 15.384], [7.891, 0.772, 15.322], [8.37, 6.072, 14.062], [7.243, 5.973, 15.393], [3.302, 4.642, 16.328], [9.273, 4.009, 18.476], [1.673, 8.905, 15.372], [9.481, 4.851, 11.971], [9.301, 1.558, 14.824], [3.586, 6.427, 16.602], [2.618, 9.448, 16.771], [8.141, 2.796, 10.986], [4.093, 8.435, 16.612], [4.776, 1.316, 17.784], [5.18, 8.389, 14.48], [5.012, 2.833, 11.868], [9.595, 3.163, 15.656], [1.527, 2.248, 17.897], [6.817, 6.328, 11.609]]}, "structure_after_r2SCAN": {"cell_angstrom": [10.5, 10.5, 29.0], "elements": "Si Si Si O O O O O Si O O O O O O O O O Si O Si O O O Si O O O O O Si O Si O O Si Si O Si Si Si O O O Si O O O Si O O Si O Si Si O O O O O O O O Si O O O Si Si O Si Si Hf O O Hf Hf O Hf O O O O O O Hf O Hf O Hf Hf O O Hf Hf O O O O Hf O O Hf O O O O Hf Hf Hf O Hf O O O O O Hf O O O O O Hf O Hf Hf O Hf O O O Hf O Hf O O O O O Hf O O O O O Ge Sc O O O Ge O O O O Ge Ge Ge O O O Sc Ge O O O", "tags": "10100011001001011011010010101011010110001111011001101101000110010101100012212221222112122222121212221112112111221111212111212122111122222121112111111111111111111111111", "positions_angstrom": [[5.41, 6.602, 10.865], [5.356, 6.507, 5.913], [5.5, 1.645, 9.233], [4.18, 5.397, 5.752], [1.628, 4.806, 5.681], [1.114, 8.47, 7.847], [4.818, 2.788, 10.14], [1.926, 1.65, 10.266], [8.049, 5.33, 6.125], [6.78, 2.412, 8.578], [7.57, 2.899, 17.212], [6.089, 2.103, 6.061], [2.906, 4.525, 7.976], [3.393, 2.807, 12.41], [0.042, 10.028, 6.048], [0.903, 2.773, 12.433], [4.155, 6.807, 11.921], [6.75, 5.894, 5.32], [3.333, 5.517, 9.2], [5.654, 9.274, 12.55], [1.043, 8.726, 6.255], [5.482, 7.906, 9.868], [2.514, 9.02, 5.696], [9.442, 9.755, 8.381], [0.448, 1.84, 9.583], [4.476, 9.098, 7.599], [1.512, 7.36, 12.152], [7.927, 3.803, 6.633], [0.341, 9.569, 12.988], [8.487, 1.21, 6.83], [9.219, 4.002, 10.596], [2.517, 0.577, 12.772], [0.017, 8.71, 9.005], [6.598, 7.919, 15.556], [3.513, 2.834, 6.039], [8.679, 4.066, 16.842], [8.76, 1.467, 11.641], [0.571, 7.324, 5.595], [4.574, 1.642, 6.412], [4.758, 7.742, 8.433], [2.116, 1.867, 11.881], [9.938, 1.032, 10.6], [5.756, 0.346, 10.176], [5.595, 1.413, 12.558], [0.358, 5.767, 6.034], [-0.006, 3.389, 9.795], [0.669, 9.114, 10.417], [5.62, 6.753, 7.496], [9.351, 6.058, 8.559], [2.346, 5.447, 10.503], [8.611, 5.042, 9.55], [4.083, 9.208, 6.018], [4.851, 5.406, 9.866], [0.302, 9.782, 14.585], [9.804, 0.37, 7.252], [9.71, 7.37, 9.355], [4.896, 7.964, 5.294], [0.142, 5.61, 7.654], [4.504, 1.344, 8.017], [7.78, 0.205, 11.755], [2.467, 5.217, 13.205], [0.369, 1.413, 7.957], [4.37, 0.25, 5.595], [2.618, 6.22, 11.93], [9.456, 5.36, 5.298], [9.044, 2.063, 13.118], [3.315, 7.041, 8.6], [0.343, 8.437, 11.863], [6.157, 10.566, 11.758], [8.207, 6.273, 7.445], [3.06, 4.377, 6.353], [7.349, 2.369, 7.042], [6.165, 1.322, 16.221], [9.838, 5.839, 23.429], [6.341, 8.646, 23.485], [7.912, 2.997, 19.351], [1.091, 9.797, 23.054], [9.84, 0.588, 23.43], [8.088, 4.546, 23.058], [5.476, 4.362, 12.617], [1.09, 8.327, 21.663], [1.088, 5.802, 21.471], [2.838, 5.839, 23.425], [9.904, 6.991, 19.815], [2.009, 7.006, 17.177], [2.84, 1.963, 21.955], [2.823, 0.866, 16.236], [8.092, 9.796, 23.058], [6.336, 3.396, 23.486], [6.339, 1.96, 21.96], [1.089, 4.547, 23.053], [8.087, 3.075, 21.672], [4.049, 6.857, 14.719], [2.84, 7.213, 21.955], [5.833, 8.423, 17.949], [4.598, 0.552, 21.472], [4.726, 9.524, 19.07], [2.84, 8.649, 23.48], [4.595, 5.803, 21.473], [4.59, 4.546, 23.056], [4.905, 6.576, 17.58], [2.968, 6.937, 19.763], [0.8, 1.23, 18.997], [8.09, 8.326, 21.669], [6.058, 5.113, 15.088], [9.367, 7.776, 11.887], [8.089, 5.799, 21.475], [3.512, 1.343, 14.357], [8.873, 9.438, 17.052], [3.107, 3.059, 17.136], [4.592, 8.327, 21.667], [9.837, 1.96, 21.958], [1.886, 9.701, 18.357], [5.047, 10.62, 14.955], [0.302, 0.912, 14.883], [6.782, 4.661, 19.396], [8.089, 0.55, 21.476], [4.321, 4.65, 14.333], [6.339, 5.837, 23.432], [9.738, 2.156, 19.854], [6.232, 7.145, 19.748], [2.339, 3.01, 14.885], [1.088, 0.552, 21.471], [8.13, 6.275, 19.191], [9.843, 8.648, 23.481], [4.617, 0.895, 19.418], [4.593, 9.797, 23.056], [1.087, 3.076, 21.664], [1.162, 7.688, 18.843], [10.3, 8.253, 17.593], [6.38, 1.84, 19.831], [6.734, 10.196, 17.286], [6.341, 7.21, 21.959], [4.59, 3.077, 21.666], [9.839, 7.211, 21.957], [6.34, 0.587, 23.434], [2.841, 0.589, 23.424], [9.453, 9.17, 15.169], [2.838, 3.399, 23.479], [8.192, 5.608, 16.57], [4.581, 5.676, 19.431], [2.796, 1.568, 19.762], [9.84, 3.398, 23.483], [9.879, 0.414, 17.829], [3.712, 4.132, 18.686], [7.806, 7.912, 18.031], [8.455, 6.365, 12.26], [1.003, 3.967, 13.906], [4.856, 2.737, 15.084], [7.943, 0.99, 15.378], [8.422, 6.289, 13.983], [7.243, 6.319, 15.265], [3.314, 4.895, 16.15], [9.223, 4.415, 18.35], [1.675, 9.198, 15.244], [9.485, 4.936, 11.93], [9.312, 1.793, 14.805], [3.532, 6.687, 16.426], [2.541, 9.692, 16.711], [8.148, 2.832, 10.949], [4.019, 8.699, 16.51], [4.78, 1.847, 17.618], [5.102, 8.659, 14.404], [5.059, 2.928, 11.828], [9.581, 3.462, 15.534], [1.311, 2.63, 17.759], [6.868, 6.434, 11.538]]}, "run_times": ["melt and quench of 2 cells with the learned potential PET-MAD, 64 runs (167 atoms): 2,068 to 11,118 s each on 4 vCPUs (AMD EPYC, Intel Xeon).", "r²SCAN relaxation, 128 runs (167 atoms): 99 to 1,210 s each on 16 vCPUs (AMD EPYC, Intel Xeon).", "HSE06 single point, 4 runs (167 atoms): 429 to 736 s each on 16 vCPUs (AMD EPYC)."]}